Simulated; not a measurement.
{"formula": "Sr8Rh5", "space_group": "Pm-3m", "property": "electron–phonon coupling and superconductivity", "method": {"name": "An attempt at harmonic phonons and their coupling to the electrons by linear response in r²SCAN, without spin–orbit coupling", "program": "dft", "known_error": "In our tests, several metals that have been made had an imaginary phonon in PBEsol, and of the 48 that didn't, three had one in r²SCAN."}, "values": {"electron_phonon_coupling_lambda": null, "superconducting_temperature_K": null}, "structure": {"cell": {"a": 7.251}, "sites": [["Sr", "8g", 0.2517, 0.2517, 0.2517], ["Rh", "1a", 0, 0, 0], ["Rh", "1b", 0.5, 0.5, 0.5], ["Rh", "3c", 0, 0.5, 0.5]], "relaxed_in": "r²SCAN", "starting_structure": "a calculated one from the Materials Project"}, "ground_state": {"method": "r²SCAN", "program": "dft", "energy_above_hull_meV_per_atom": 113, "magnetic_order": "none"}, "notes_on_the_results": {"notes": ["No value is given. In r²SCAN it has an imaginary harmonic phonon, of 1.8i meV at Γ, which is small enough to be an error of the meshes or the functional. Over the two modes of that frequency, Sr has 100% of the atoms' mean square displacement. Of the mean square motion between Sr and its nearest neighbours (Rh), 27% is along the bonds and the rest across them. There were 2 runs, in which the phonons' mesh, the k-points and the Fermi surface's mesh stood for supercells of the following widths. At 13, 38 and 100 Å, a calculated phonon was imaginary, at 1.8i meV. At 13, 50 and 100 Å, the same happened."]}, "run_times": {"this_property": ["r²SCAN single point, 2 runs (13 atoms): 11 s (32 k-points) and 19 s (256 k-points) on 4 vCPUs (Intel Xeon).", "r²SCAN relaxation (13 atoms, 5×5×5 k-mesh, 2 steps): 6 s on 16 vCPUs (Intel Xeon).", "r²SCAN DFPT electron–phonon coupling with its ground state, Boltzmann resistivity and Eliashberg equations, completed despite an imaginary phonon, 2 runs (13 atoms, 4-point q-mesh, 2,048-point fine k- and q-mesh): 29 min (256 k-points) and 39 min (108 k-points) on 60 vCPUs (Intel Xeon).", "Together these used 68 vCPU-hours."]}}